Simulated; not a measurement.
{"series": "recombinative desorption, as the cover of the other sites changes (reaction: Cl* + H* → HCl(g); crystal: Si₀.₇₅Ge₀.₂₅; face: (001)-2×1; strain: that of growth on Si; at neighbouring atoms of two dimers in one row (Ge–Cl and Ge–H))", "what_changes": "the cover of the other sites", "about": "These values are gathered from the members' own records, and the series may have further members that aren't given here. A pair of members is compared in the methods that have both. The methods disagree on it if two put it in opposite orders, each by more than any stated margin, and it's otherwise too close to tell if one is within that margin. Signs are counted likewise. A percentage is null where the mean size is within the margin. Agreement between methods doesn't show that they're right.", "quantities": [{"quantity": "the reaction energy, in eV", "methods_and_checks": ["Plane-wave PAW DFT on slabs in the DFT code, with no zero-point terms. A learned potential proposed the structures, r²SCAN+rVV10 converged them, and any other method is a single point on those. This sort of step missed our check against measurements. Against 6 measured barriers to the desorption of H₂ from Si, Ge and diamond, and of HCl and HBr from Ge, with zero-point terms added and the lowest of our mechanisms for each, r²SCAN+rVV10 was off by 0.33 eV on average (15% of their mean size), and too high in 4. On the same structures the error was 0.34 eV (15%) in HSE06-D3(BJ), 0.43 eV (19%) in rev-vdW-DF2, 0.49 eV (21%) in RPBE. Of 8 differences over 0.3 eV between those cases, r²SCAN+rVV10 had the right sign in 8, and was off by 0.63 eV (39%) on average. Most of the references rest on desorption peaks with an assumed prefactor, and are uncertain by about 15%. The largest misses, on diamond, are each for one mechanism. RPBE has no dispersion term, so can put a state that dispersion binds, as it does a large adsorbed molecule, far too high. The methods' agreement is therefore also counted without it."], "members": [{"member": "H", "r²SCAN+rVV10": 2.42, "HSE06-D3(BJ)": 2.45, "rev-vdW-DF2": 2.25, "RPBE": 1.94}, {"member": "none", "note": "Its own record lists a doubt.", "r²SCAN+rVV10": 1.74, "HSE06-D3(BJ)": 1.68, "rev-vdW-DF2": 1.45, "RPBE": 1.1}], "agreement": {"margin": 0.03, "all methods but RPBE": {"on_each_member's_sign": {"agree": 2, "disagree": 0}, "on_each_pair's_order": {"agree": 1, "disagree": 0}}, "all methods": {"on_each_member's_sign": {"agree": 2, "disagree": 0}, "on_each_pair's_order": {"agree": 1, "disagree": 0}}, "HSE06-D3(BJ) against r²SCAN+rVV10": {"on_each_member's_sign": {"agree": 2, "disagree": 0}, "on_each_pair's_order": {"agree": 1, "disagree": 0}, "mean_difference": -0.015, "mean_absolute_difference_as_percent_of_the_mean_size": 2.2, "mean_absolute_difference_in_changes_between_members_as_percent_of_their_mean_size": 13.2}, "rev-vdW-DF2 against r²SCAN+rVV10": {"on_each_member's_sign": {"agree": 2, "disagree": 0}, "on_each_pair's_order": {"agree": 1, "disagree": 0}, "mean_difference": -0.23, "mean_absolute_difference_as_percent_of_the_mean_size": 11.1, "mean_absolute_difference_in_changes_between_members_as_percent_of_their_mean_size": 17.6}, "RPBE against r²SCAN+rVV10": {"on_each_member's_sign": {"agree": 2, "disagree": 0}, "on_each_pair's_order": {"agree": 1, "disagree": 0}, "mean_difference": -0.56, "mean_absolute_difference_as_percent_of_the_mean_size": 26.9, "mean_absolute_difference_in_changes_between_members_as_percent_of_their_mean_size": 23.5}}}]}